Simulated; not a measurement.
{"material": "amorphous SiO₂/largely crystalline HfO₂ with an oxide layer of 75% Ge and 25% B", "family": "dipole layers between amorphous silica and largely crystalline hafnia", "design": {"dopant": "Ge", "codopant": "B", "share": 25}, "added_cations_1e14_per_cm2": {"B": 1.81, "Ge": 5.44}, "method": "Learned potentials made this structure. NEP89 quenched the two films, and PET-MAD relaxed them, and then, with every mass set to 25 u, melted the middle of the stack at 5000 K, held it at 3200 K for 4.5 ps, cooled it to 1400 K in 9 ps and then to 100 K, and relaxed it. r²SCAN at 500 eV (PAW, Γ point, dipole correction) then relaxed it for up to 12 steps, towards 0.12 eV/Å. Atoms tagged 0 stayed where the potentials put them, and those tagged 2 moved as one body. The undoped stacks' and crystalline oxides' values were calculated beforehand in the DFT code, with the same PAW files. A threshold shift is the vacuum step of a blank, which is the same stack with a layer of HfO₂, less this stack's.", "check_against_measurements": "This method missed its check: for six elements, differences between mean shifts were 0.32 V off, where 0.25 was allowed and predicting no change gives 0.44. That supports a large change's direction, and not its size. The other quantities are unchecked. No measured shift was compared for B. No measured shift was compared for Ge.", "limits": "There is no silicon channel, gate metal or fixed charge, and the layer was put at the interface by hand. The potentials have no explicit long-range electrostatics. PET-MAD's energies favour large dipoles more than r²SCAN's do, so it probably exaggerates differences between layers. The slab's free faces can set its gap. The melt's height is fixed by an assumed volume for each oxide, which the added thickness mostly repeats.", "note": "This is one small glass. Its step scatters from glass to glass by 0.6 to 1.2 V, depending on the layer, so only the mean of many is a prediction. A state's shares are as the DFT code divides it among the atoms, and another division would give other shares.", "zero_of_the_shifts": "The blank only adds HfO₂ to HfO₂, which should shift nothing, yet its vacuum step lies 0.26 ± 0.05 V from that of the stack with no layer, for an unknown cause. So the zero of these shifts is unsure by about that much, and those from the blank were mostly more negative than the measured ones. This layer's mean shift is negative from the blank and positive from the stack with no layer, so the calculation doesn't show which way it moves a threshold.", "threshold_shift_of_all_cells_V": {"mean": -0.161, "standard_error": 0.087, "cells": 124, "mean_from_the_stack_with_no_layer": 0.099}, "r2SCAN": {"vacuum_step_hafnia_less_silica_eV": -0.657, "slab_gap_eV": 3.887, "highest_filled_state_shares": {"O": 0.95, "Si": 0.0, "Hf": 0.05, "Ge": 0.0, "B": 0.0}, "lowest_empty_state_shares": {"O": 0.58, "Si": 0.01, "Hf": 0.15, "Ge": 0.25, "B": 0.01}, "threshold_shift_V": -1.184, "largest_force_left_eV_per_angstrom": 0.113, "dopants": {"B": {"effective_coordination_number": 3.0, "oxygen_bond_angstrom": 1.365, "share_of_its_oxygens_on_Si": 0.67, "share_of_its_oxygens_on_Hf": 0.0}, "Ge": {"effective_coordination_number": 3.96, "oxygen_bond_angstrom": 1.749, "share_of_its_oxygens_on_Si": 0.11, "share_of_its_oxygens_on_Hf": 0.63}}, "Si_O_Si_bridges": 44, "oxygens_on_one_Si": 8, "O_O_bonds": 0}, "structure_from_the_learned_potentials": {"cell_angstrom": [10.5, 10.5, 29.0], "elements": "O Si O Si O O Si Si O Si O Si O O O O Si O O O O Si Si O O O Si O O O O O Si O O O O Si O O O O Si O O Si Si Si O O O Si O O Si O O O O O O Si Si O O O O O Si Si Si Si O Hf O O Hf O O O Hf Hf O O O Hf O Hf O Hf O O Hf O O O O Hf O O O O O Hf Hf O O Hf Hf O O Hf Hf O Hf O O Hf O O O O O O O O Hf O Hf O Hf O O O O O O Hf O O O Hf Hf Hf O O O O O O Ge O O O B Ge O Ge O O O Ge O Ge Ge B O", "tags": "00111000011111000101011110011001010101110110101111110011011000000000001111222222211212111121222212111111212122222222212111122221112212121111211111111111111111111111111", "positions_angstrom": [[10.264, 2.8, 5.331], [2.263, 7.018, 6.875], [1.727, 4.446, 14.583], [7.107, 1.111, 11.916], [3.537, 8.11, 11.033], [3.798, 2.827, 8.12], [10.419, 5.594, 7.371], [8.931, 3.667, 5.84], [3.517, 6.931, 5.872], [4.677, 8.774, 11.945], [4.386, 0.99, 9.888], [3.75, 2.444, 9.672], [9.353, 4.463, 11.817], [5.59, 9.422, 10.785], [2.628, 7.058, 8.456], [5.298, 7.05, 7.696], [6.586, 6.3, 8.288], [5.591, 3.053, 19.108], [7.691, 7.498, 8.353], [8.875, 6.586, 10.45], [1.378, 5.684, 6.692], [3.352, 0.48, 13.859], [5.434, 2.512, 13.752], [9.251, 2.566, 9.881], [0.948, 0.035, 10.91], [4.754, 1.205, 6.179], [3.985, 2.627, 6.516], [7.035, 0.872, 10.306], [2.39, 0.56, 15.149], [5.816, 10.239, 8.149], [1.142, 0.468, 5.961], [4.028, 9.663, 13.154], [9.658, 3.0, 8.401], [2.64, 1.239, 12.619], [2.437, 2.69, 5.967], [5.675, 7.746, 12.692], [10.167, 6.987, 8.147], [8.867, 5.985, 11.934], [4.615, 3.571, 10.428], [5.705, 1.843, 12.309], [7.506, 3.908, 5.053], [1.193, 7.948, 10.31], [5.722, 0.117, 9.717], [3.308, 9.922, 7.271], [0.386, 2.374, 11.994], [5.055, 7.336, 6.109], [0.583, 9.396, 9.823], [9.076, 7.559, 9.195], [5.977, 5.73, 9.698], [8.343, 2.073, 12.231], [9.488, 9.049, 9.675], [4.714, 5.158, 10.589], [1.452, 8.335, 6.367], [1.031, 9.946, 8.368], [2.626, 7.206, 10.056], [2.249, 2.307, 10.236], [5.306, 8.948, 5.885], [3.18, 5.706, 10.408], [6.85, 2.891, 14.37], [5.923, 6.235, 5.243], [10.247, 4.506, 8.553], [1.723, 9.815, 6.946], [6.281, 4.722, 5.815], [6.855, 5.044, 7.304], [4.933, 3.802, 5.887], [8.547, 2.899, 7.222], [9.44, 5.187, 6.15], [0.447, 2.175, 7.816], [0.943, 2.064, 6.246], [4.836, 10.209, 6.844], [1.57, 1.448, 11.429], [9.47, 2.906, 11.46], [9.593, 2.963, 14.894], [0.528, 9.263, 18.38], [0.61, 6.344, 23.883], [0.605, 8.786, 23.945], [9.36, 2.398, 23.522], [2.356, 6.393, 21.924], [4.106, 6.343, 23.882], [2.357, 1.146, 21.94], [2.356, 7.639, 23.514], [3.611, 4.823, 15.076], [4.862, 0.735, 17.91], [9.356, 9.118, 22.131], [4.563, 6.535, 15.465], [5.859, 2.398, 23.522], [4.105, 0.082, 20.235], [6.008, 1.169, 19.801], [2.246, 0.187, 18.053], [2.284, 6.626, 19.782], [5.854, 6.397, 21.924], [7.418, 3.019, 16.923], [0.609, 4.98, 22.406], [2.357, 3.864, 22.125], [7.608, 8.786, 23.946], [0.608, 3.542, 23.941], [9.674, 0.204, 18.213], [9.357, 7.642, 23.515], [0.706, 2.418, 20.081], [8.091, 0.569, 15.502], [7.564, 0.009, 20.236], [5.159, 5.563, 12.079], [2.865, 2.716, 18.748], [9.067, 6.693, 19.92], [4.107, 10.232, 22.422], [0.703, 10.369, 20.273], [9.36, 6.394, 21.928], [0.899, 3.839, 18.62], [7.608, 10.234, 22.425], [5.859, 3.868, 22.127], [7.608, 1.1, 23.899], [2.358, 2.396, 23.523], [0.607, 10.232, 22.423], [9.361, 3.864, 22.123], [7.611, 4.98, 22.404], [0.611, 1.099, 23.899], [4.105, 8.784, 23.943], [9.38, 1.382, 19.756], [4.108, 1.098, 23.898], [2.41, 5.368, 18.167], [1.358, 2.658, 16.758], [0.268, 7.756, 19.734], [3.993, 3.544, 16.51], [5.858, 9.122, 22.135], [7.611, 3.543, 23.937], [5.858, 1.15, 21.94], [5.856, 7.64, 23.514], [4.47, 3.786, 13.722], [3.248, 1.516, 16.734], [9.497, 3.225, 18.542], [4.107, 4.98, 22.406], [2.356, 9.119, 22.132], [4.39, 7.737, 19.781], [9.358, 1.145, 21.942], [8.657, 5.933, 18.022], [7.606, 6.346, 23.877], [5.73, 8.175, 17.705], [4.205, 4.332, 18.56], [0.641, 5.244, 20.133], [0.178, 4.968, 16.743], [4.107, 3.541, 23.939], [7.535, 3.962, 18.685], [2.255, 1.16, 19.916], [4.022, 9.328, 18.353], [7.872, 5.097, 20.334], [10.361, 7.975, 16.992], [9.003, 6.47, 15.08], [9.808, 6.863, 12.914], [9.165, 8.736, 14.198], [7.662, 2.409, 19.976], [8.047, 2.328, 15.501], [4.596, 1.353, 14.596], [3.943, 9.228, 16.285], [3.792, 5.161, 20.297], [9.314, 7.384, 14.086], [7.751, 9.731, 14.441], [7.422, 7.76, 19.829], [0.531, 3.654, 15.567], [7.248, 10.297, 12.864], [5.901, 5.544, 18.421], [7.389, 6.109, 12.574], [5.943, 7.126, 19.218], [6.614, 8.594, 15.105], [9.668, 6.436, 16.683], [5.201, 8.089, 15.957], [6.094, 6.479, 12.434], [2.359, 8.22, 18.489]]}, "structure_after_r2SCAN": {"cell_angstrom": [10.5, 10.5, 29.0], "elements": "O Si O Si O O Si Si O Si O Si O O O O Si O O O O Si Si O O O Si O O O O O Si O O O O Si O O O O Si O O Si Si Si O O O Si O O Si O O O O O O Si Si O O O O O Si Si Si Si O Hf O O Hf O O O Hf Hf O O O Hf O Hf O Hf O O Hf O O O O Hf O O O O O Hf Hf O O Hf Hf O O Hf Hf O Hf O O Hf O O O O O O O O Hf O Hf O Hf O O O O O O Hf O O O Hf Hf Hf O O O O O O Ge O O O B Ge O Ge O O O Ge O Ge Ge B O", "tags": "00111000011111000101011110011001010101110110101111110011011000000000001111222222211212111121222212111111212122222222212111122221112212121111211111111111111111111111111", "positions_angstrom": [[10.264, 2.8, 5.331], [2.263, 7.018, 6.875], [1.91, 4.249, 14.65], [7.275, 0.878, 11.907], [3.552, 7.982, 11.064], [3.798, 2.827, 8.12], [10.419, 5.594, 7.371], [8.931, 3.667, 5.84], [3.517, 6.931, 5.872], [4.698, 8.686, 11.931], [4.502, 1.004, 9.904], [3.818, 2.426, 9.672], [9.274, 4.349, 11.79], [5.555, 9.34, 10.739], [2.628, 7.058, 8.456], [5.298, 7.05, 7.696], [6.586, 6.3, 8.288], [5.708, 2.721, 19.089], [7.691, 7.498, 8.353], [8.869, 6.526, 10.442], [1.378, 5.684, 6.692], [3.428, 0.366, 13.866], [5.594, 2.309, 13.726], [9.271, 2.514, 9.866], [0.988, 0.012, 10.915], [4.754, 1.205, 6.179], [3.985, 2.627, 6.516], [7.171, 0.665, 10.294], [2.525, 0.372, 15.19], [5.816, 10.239, 8.149], [1.142, 0.468, 5.961], [4.043, 9.553, 13.131], [9.658, 3.0, 8.401], [2.685, 1.165, 12.659], [2.437, 2.69, 5.967], [5.734, 7.697, 12.672], [10.167, 6.987, 8.147], [8.846, 5.884, 11.917], [4.688, 3.544, 10.43], [5.877, 1.616, 12.297], [7.506, 3.908, 5.053], [1.214, 7.928, 10.31], [5.779, 0.06, 9.723], [3.308, 9.922, 7.271], [0.479, 2.388, 11.966], [5.055, 7.336, 6.109], [0.602, 9.378, 9.828], [9.076, 7.535, 9.212], [5.97, 5.744, 9.703], [8.506, 1.844, 12.224], [9.508, 9.014, 9.709], [4.718, 5.135, 10.586], [1.452, 8.335, 6.367], [1.031, 9.946, 8.368], [2.626, 7.146, 10.056], [2.334, 2.248, 10.252], [5.306, 8.948, 5.885], [3.168, 5.628, 10.359], [7.003, 2.72, 14.34], [5.923, 6.235, 5.243], [10.247, 4.506, 8.553], [1.723, 9.815, 6.946], [6.281, 4.722, 5.815], [6.855, 5.044, 7.304], [4.933, 3.802, 5.887], [8.547, 2.899, 7.222], [9.44, 5.187, 6.15], [0.447, 2.175, 7.816], [0.943, 2.064, 6.246], [4.836, 10.209, 6.844], [1.642, 1.41, 11.448], [9.52, 2.808, 11.45], [9.772, 2.778, 14.858], [0.634, 8.962, 18.43], [0.707, 5.996, 23.929], [0.702, 8.438, 23.99], [9.456, 2.05, 23.568], [2.453, 6.046, 21.97], [4.202, 5.995, 23.927], [2.454, 0.798, 21.986], [2.453, 7.292, 23.559], [3.808, 4.577, 15.096], [4.942, 0.431, 17.925], [9.453, 8.77, 22.177], [4.816, 6.258, 15.458], [5.956, 2.05, 23.568], [4.202, -0.25, 20.268], [6.113, 0.844, 19.852], [2.342, -0.116, 18.08], [2.38, 6.308, 19.83], [5.95, 6.05, 21.969], [7.603, 2.831, 16.89], [0.706, 4.633, 22.452], [2.454, 3.516, 22.171], [7.704, 8.438, 23.992], [0.704, 3.195, 23.987], [9.777, -0.1, 18.268], [9.454, 7.294, 23.56], [0.821, 2.089, 20.123], [8.253, 0.404, 15.447], [7.655, -0.316, 20.274], [5.11, 5.539, 12.09], [2.981, 2.401, 18.8], [9.187, 6.348, 19.971], [4.204, 9.885, 22.468], [0.815, 10.036, 20.32], [9.456, 6.046, 21.973], [1.0, 3.516, 18.681], [7.705, 9.886, 22.47], [5.955, 3.521, 22.173], [7.705, 0.753, 23.945], [2.454, 2.048, 23.568], [0.704, 9.885, 22.469], [9.458, 3.516, 22.169], [7.707, 4.632, 22.45], [0.707, 0.751, 23.945], [4.202, 8.436, 23.988], [9.482, 1.064, 19.81], [4.205, 0.75, 23.944], [2.52, 5.07, 18.226], [1.47, 2.418, 16.799], [0.362, 7.439, 19.772], [4.128, 3.289, 16.532], [5.955, 8.774, 22.181], [7.708, 3.195, 23.983], [5.954, 0.802, 21.986], [5.953, 7.292, 23.559], [4.635, 3.588, 13.684], [3.367, 1.263, 16.816], [9.606, 2.91, 18.61], [4.204, 4.632, 22.452], [2.453, 8.771, 22.177], [4.515, 7.41, 19.782], [9.455, 0.797, 21.987], [8.735, 5.653, 18.049], [7.702, 5.998, 23.923], [5.896, 7.886, 17.732], [4.318, 4.027, 18.614], [0.732, 4.927, 20.179], [0.272, 4.704, 16.79], [4.203, 3.193, 23.984], [7.639, 3.644, 18.718], [2.36, 0.824, 19.961], [4.122, 9.003, 18.374], [7.99, 4.752, 20.37], [10.476, 7.679, 17.036], [9.134, 6.227, 15.09], [9.827, 6.702, 12.9], [9.31, 8.529, 14.298], [7.755, 2.079, 19.998], [8.219, 2.159, 15.454], [4.732, 1.17, 14.558], [4.036, 8.874, 16.324], [3.898, 4.823, 20.348], [9.409, 7.179, 14.122], [7.901, 9.538, 14.44], [7.546, 7.426, 19.902], [0.696, 3.441, 15.596], [7.436, 10.048, 12.825], [6.008, 5.238, 18.458], [7.376, 5.999, 12.566], [6.079, 6.823, 19.237], [6.722, 8.456, 15.118], [9.749, 6.162, 16.718], [5.372, 7.829, 15.988], [6.096, 6.413, 12.435], [2.458, 7.924, 18.569]]}, "run_times": ["melt and quench of 2 cells with the learned potential PET-MAD, 64 runs (167 atoms): 2,628 to 5,734 s each on 4 vCPUs (AMD EPYC, Intel Xeon).", "r²SCAN relaxation, 127 runs (167 atoms): 89 to 947 s each on 16 vCPUs (AMD EPYC, Intel Xeon).", "HSE06 single point, 4 runs (167 atoms): 550 to 1,149 s each on 16 vCPUs (AMD EPYC, Intel Xeon)."]}